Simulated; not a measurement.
{"formula": "LaRu4P12", "space_group": "Im-3", "property": "relaxed structure and ground state", "method": {"name": "vdW-DF2", "program": "VASP 6.6.1", "in_general": "The crystal is relaxed with density functional theory in VASP, a plane-wave PAW code, using vdW-DF2, a nonlocal van der Waals functional, with spin. DFT starts from a learned potential's guess (PET-MAD or PET-OMat) where that lies near the starting structure, and from the starting structure too where the guess goes far. A few collinear magnetic orders are tried wherever a moment survives, and the relaxation keeps the starting symmetry unless such an order lowers it. All this is at 0 K, for perfectly ordered crystals, without zero-point energy, spin–orbit coupling or a Hubbard U. VASP gives the energies, forces and stresses, and our own optimiser moves the atoms and the cell, with the stress corrected for the finite cutoff."}, "values": {"volume_Å3_per_atom": 17.16, "density_g_per_cm3": 5.21, "formation_energy_eV_per_atom": -0.519, "band_gap_eV": 0.0, "magnetic_order": "none"}, "structure": {"cell": {"a": 8.355}, "sites": [["La", "2a", 0, 0, 0], ["Ru", "8c", 0.25, 0.25, 0.25], ["P", "24g", 0, 0.1417, 0.3575]], "relaxed_in": "vdW-DF2", "starting_structure": "a calculated one from the Materials Project", "before_relaxation": {"space_group": "Im-3", "cell": {"a": 8.08}, "sites": [["La", "2a", 0, 0, 0], ["Ru", "8c", 0.25, 0.25, 0.25], ["P", "24g", 0, 0.1437, 0.3586]]}}, "notes_on_the_results": {"notes": ["Relaxed LaRu₄P₁₂: space group Im-3, 17 atoms in the primitive cell, 17.16 Å³ per atom, 5.21 g/cm³", "Neighbours: La has 12 P at 3.21 Å and 8 Ru at 3.62 Å. Ru has 6 P at 2.45 Å and 2 La at 3.62 Å [RuP₆ octahedron, angles 82 to 98°]. P has 2 P at 2.37 and 2.38 Å, 2 Ru at 2.45 Å and 1 La at 3.21 Å.", "Formation energy: −0.519 eV per atom, from double hcp La (space group P6_3/mmc), hcp Ru (space group P6_3/mmc) and black P (space group Cmce; measured enthalpies usually start from red P or else from white P, which lies higher).", "Magnetism: no moments survive from a start with parallel spins.", "Band gap (vdW-DF2): none, so it is a metal. The density of states at the Fermi level, averaged over about 0.1 eV, is 0.31 per eV per atom."]}, "run_times": {"this_calculation": ["VASP, vdW-DF2 single point, 2 runs (17 atoms): 61 s (3×3×3 k-mesh, spin-polarised, light settings) and 1.9 min (6×6×6 k-mesh) on 32 vCPUs (Intel Xeon).", "The learned potential PET-OMat, finite-difference Hessian to precondition DFT's relaxation (17 atoms): 8 s on 4 vCPUs (AMD EPYC).", "VASP, vdW-DF2 relaxation (17 atoms, 4×4×4 k-mesh, 3 steps): 3.3 min on 32 vCPUs (Intel Xeon).", "VASP, vdW-DF2 single point with band energies (17 atoms, 6×6×6 k-mesh, bands at 35 k-points): 2.1 min on 32 vCPUs (AMD EPYC).", "Together these used 4.4 vCPU-hours."]}}